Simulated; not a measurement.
{"conductor": "CoAl (CsCl type)", "space_group": "Pm-3m (221)", "shape": "a free-standing (110) film", "atoms_in_the_bare_cut's_repeat": "Al4Co4", "cover_on_the_upper_face": "O", "nominal_thickness_nm_at_PBEsol's_lattice": 0.8, "series": ["The (110) films of CoAl (CsCl type), with O on the upper face", "Covers on the 0.80 nm (110) film of CoAl (CsCl type)"], "about": "The ballistic conductance counts the channels that are open along the current, with the atoms at rest. It's the most that this perfect periodic structure could pass, with ideal contacts, and isn't a resistivity: a real line conducts far less once it's longer than a mean free path, and roughness can scatter its surface's states most.", "method": "Plane-wave PAW DFT in VASP, in PBEsol, r²SCAN and RPBE, at 450 eV, with the datasets O, Al and Co, about 13 Å of vacuum and no dipole correction. The structure is PBEsol's, and in r²SCAN and RPBE it's scaled evenly to that method's own bulk volume, without being relaxed again. The self-consistent run, which gives the work function, has a Gaussian smearing of 0.06 eV, and k-points that span 60 Å or more. In its fixed potential we took the bands and their slopes at 1456 k-points in PBEsol, on a mesh that is 3 times as fine near the Fermi level. Our own script then continued each level linearly across its cell of that mesh, found the chemical potential at 300 K, and averaged the number of open channels over the electrons' energies. The bulk's values are calculated likewise, along the same direction. The nominal thickness is that of a layer that holds the conductor's atoms at the bulk's mean volume for an atom. The adsorption energy is over the bare film and half of a molecule of O2, at 0 K and with no zero-point energy, so a negative one binds. 1 fΩ m² is 10⁻¹⁵ Ω m², and one quantum is 77.5 µS.", "structure_found_by": "It's a flat cut through the crystal. It keeps PBEsol's bulk lattice along its plane, in the shortest repeat. PBEsol relaxed all its atoms, both as cut and from a shaken start with no symmetry. The shaken one ended no lower, to within 5 meV, so PBEsol then relaxed the other. Longer repeats and other packings weren't searched, so it needn't be the lowest form, and a real film might reconstruct or break up. One O atom in each repeat was then set on the upper face at 6 places in turn, and the whole film was shaken and relaxed in PBEsol. Those ended up to 0.62 eV apart, and PBEsol relaxed the lowest, in any symmetry that it nearly had and that cost it no energy. Other coverages, other orders and starts beneath the face weren't tried. The cover has one atom in each repeat of the bare film, or 8.9 per nm². It's perfectly ordered, so it changes the bands but scatters nothing. Its atoms lie 2.8 Å apart, in rows that are 4.0 Å apart and run at 0° to [001] and 90° to [1-10]. PBEsol's relaxation has 0.1 eV of smearing, and k-points that span 40 Å or more. With those it also tried a start with parallel moments and one with mixed signs. No moment of 0.1 μB stayed that lowers the cell by 3 meV, so the final runs start with no spin.", "tests": "Our sums gave free electrons' exact conductance within 1% in one, two and three dimensions, but they can miscount at a node or a small gap, usually upwards, unless the mesh there is very fine. Several metals' bulk conductances are within about 1% of those that a second code, our DFT code, gave by another method, and CoSi's and CuAl2's within 3%. A finer mesh moved most tested bulks' by at most about 1%. In seven films, of Cu, Ru, Mo, NiAl, MoP, CoSi and NbAs, a cutoff of 600 eV, 5 Å more vacuum, denser k-points or a finer mesh for the bands moved r²SCAN's conductance by at most 1.1%, its excess energy by 0.4% and its work function by 0.03 eV (0.7%). ", "lab_check": "The conductance hasn't been checked against measurements. The work functions missed our check, on 24 clean faces of ten elements, in films of 1.5 nm or more, against Derry, Kern and Worth's recommended values (as arXiv:1902.07811 quotes them). On average r²SCAN's were 0.28 eV (5.9%) off, PBEsol's 0.20 eV (4.2%) and RPBE's 0.41 eV (8.7%), mostly too low, where our mark was 5%. Their changes between faces were 38 to 43% off, against a mark of 35%, though about 89% had the right sign.", "results": {"PBEsol": {"ballistic_conductance_along": {"[001]": {"in_quanta_of_2e2_over_h_per_nm_of_width": 10.1, "per_area_of_the_cross_section_per_fOhm_m2": 0.977, "the_bulk's_per_fOhm_m2": 0.486, "over_the_bulk's": 2.01, "over_the_bare_film's": 1.06, "quanta_with_the_chemical_potential_shifted_by_eV": {"-0.2": 8.87, "-0.1": 9.73, "+0.1": 9.04, "+0.2": 8.88}, "conductivity_over_the_bulk's_if_all_states_had_one_lifetime": 1.36}, "[1-10]": {"in_quanta_of_2e2_over_h_per_nm_of_width": 3.73, "per_area_of_the_cross_section_per_fOhm_m2": 0.362, "the_bulk's_per_fOhm_m2": 0.436, "over_the_bulk's": 0.831, "over_the_bare_film's": 0.657, "quanta_with_the_chemical_potential_shifted_by_eV": {"-0.2": 4.45, "-0.1": 4.14, "+0.1": 3.21, "+0.2": 3.26}, "conductivity_over_the_bulk's_if_all_states_had_one_lifetime": 0.319}}, "density_of_states_at_the_chemical_potential_per_eV_and_atom_of_the_conductor": 0.764, "the_bulk's_density_of_states": 0.343, "mean_of_the_two_faces'_work_functions_eV": 5.38, "adsorption_energy_eV_per_atom": -3.39}, "r²SCAN": {"lengths_scaled_by": 0.9994, "ballistic_conductance_along": {"[001]": {"in_quanta_of_2e2_over_h_per_nm_of_width": 10.1, "per_area_of_the_cross_section_per_fOhm_m2": 0.983, "the_bulk's_per_fOhm_m2": 0.416, "over_the_bulk's": 2.36, "over_the_bare_film's": 1.12, "quanta_with_the_chemical_potential_shifted_by_eV": {"-0.2": 7.97, "-0.1": 9.5, "+0.1": 9.06, "+0.2": 8.48}, "conductivity_over_the_bulk's_if_all_states_had_one_lifetime": 1.7}, "[1-10]": {"in_quanta_of_2e2_over_h_per_nm_of_width": 3.92, "per_area_of_the_cross_section_per_fOhm_m2": 0.38, "the_bulk's_per_fOhm_m2": 0.379, "over_the_bulk's": 1.0, "over_the_bare_film's": 0.644, "quanta_with_the_chemical_potential_shifted_by_eV": {"-0.2": 3.94, "-0.1": 4.2, "+0.1": 3.29, "+0.2": 2.95}, "conductivity_over_the_bulk's_if_all_states_had_one_lifetime": 0.42}}, "density_of_states_at_the_chemical_potential_per_eV_and_atom_of_the_conductor": 0.669, "the_bulk's_density_of_states": 0.299, "mean_of_the_two_faces'_work_functions_eV": 5.39, "adsorption_energy_eV_per_atom": -3.53}, "RPBE": {"lengths_scaled_by": 1.0172, "ballistic_conductance_along": {"[001]": {"in_quanta_of_2e2_over_h_per_nm_of_width": 9.94, "per_area_of_the_cross_section_per_fOhm_m2": 0.948, "the_bulk's_per_fOhm_m2": 0.467, "over_the_bulk's": 2.03, "over_the_bare_film's": 1.08, "quanta_with_the_chemical_potential_shifted_by_eV": {"-0.2": 8.31, "-0.1": 9.43, "+0.1": 8.87, "+0.2": 8.71}, "conductivity_over_the_bulk's_if_all_states_had_one_lifetime": 1.38}, "[1-10]": {"in_quanta_of_2e2_over_h_per_nm_of_width": 3.68, "per_area_of_the_cross_section_per_fOhm_m2": 0.351, "the_bulk's_per_fOhm_m2": 0.419, "over_the_bulk's": 0.839, "over_the_bare_film's": 0.65, "quanta_with_the_chemical_potential_shifted_by_eV": {"-0.2": 4.15, "-0.1": 4.1, "+0.1": 3.18, "+0.2": 3.25}, "conductivity_over_the_bulk's_if_all_states_had_one_lifetime": 0.322}}, "density_of_states_at_the_chemical_potential_per_eV_and_atom_of_the_conductor": 0.803, "the_bulk's_density_of_states": 0.374, "mean_of_the_two_faces'_work_functions_eV": 5.19, "adsorption_energy_eV_per_atom": -3.0}}, "agreement_on_the_conductance_per_area": {"[001]": {"range_across_methods_as_percent_of_their_mean": 4, "it_is": "above the bulk's in every method"}, "[1-10]": {"range_across_methods_as_percent_of_their_mean": 8, "it_is": "within 3% of the bulk's in at least one method"}}, "inside_the_film": {"about": "In PBEsol. The shares of the conductance along [001] weigh each state by its projections on the atoms' spheres, which favour d orbitals.", "layers": 4, "spacings_of_the_top_layers_in_the_bulk_and_here_A": [[1.996, 2.048], [1.996, 1.988], [1.996, 2.011]], "the_cover": {"atoms_per_nm2": 8.9, "height_over_the_conductor's_highest_atom_A": 0.86, "bonds_within_1.25_times_its_shortest_A": {"Al": [1.8, 1.8], "Co": [1.88]}, "percent_of_the_conductance": 4.5}, "percent_of_the_conductance_by_layer_from_the_top": [["AlCo", 32.1], ["AlCo", 23.4], ["AlCo", 15.0], ["AlCo", 25.0]]}, "structure_in_PBEsol": {"repeat_A": [[2.8232, 0.0, 0.0], [0.0, 3.9926, 0.0]], "currents'_directions": {"[001]": [1.0, 0.0, 0.0], "[1-10]": [0.0, 1.0, 0.0]}, "atoms_A": [["Al", 1.508, -0.103, 7.398], ["Co", 0.096, 1.892, 7.617], ["Al", 1.508, 1.897, 9.539], ["Co", 0.096, -0.094, 9.499], ["Al", 1.508, -0.117, 11.462], ["Co", 0.096, 1.9, 11.551], ["Al", 1.508, 2.027, 13.779], ["Co", 0.096, -0.015, 13.329], ["O", 0.096, 1.325, 14.642]]}, "run_times": ["PBEsol relaxation of a bulk crystal, in VASP (2 atoms): 5 s on 16 vCPUs (AMD EPYC).", "PBEsol bands of a bulk crystal, in VASP (2 atoms): 82 s on 16 vCPUs (AMD EPYC).", "r²SCAN relaxation of a bulk crystal, in VASP, 2 runs (2 atoms): 16 to 30 s each on 16 vCPUs (AMD EPYC).", "r²SCAN bands of a bulk crystal, in VASP (2 atoms): 194 s on 16 vCPUs (AMD EPYC).", "RPBE relaxation of a bulk crystal, in VASP, 2 runs (2 atoms): 6 to 12 s each on 16 vCPUs (AMD EPYC).", "RPBE bands of a bulk crystal, in VASP (2 atoms): 70 s on 16 vCPUs (AMD EPYC).", "PBEsol relaxation of a film, in VASP, 11 runs (8 to 9 atoms): 29 to 793 s each on 16 vCPUs (AMD EPYC, Intel Xeon).", "PBEsol single point of a film, in VASP, 5 runs (8 to 9 atoms): 68 to 147 s each on 16 vCPUs (AMD EPYC, Intel Xeon).", "PBEsol bands of a film, in VASP, 2 runs (8 to 9 atoms): 927 to 1,742 s each on 16 vCPUs (AMD EPYC).", "PBEsol single point of a bulk crystal, in VASP (2 atoms): 19 s on 16 vCPUs (AMD EPYC).", "r²SCAN bands of a film, in VASP, 2 runs (8 to 9 atoms): 3,289 to 4,521 s each on 16 vCPUs (Intel Xeon).", "r²SCAN single point of a bulk crystal, in VASP (2 atoms): 67 s on 16 vCPUs (AMD EPYC).", "RPBE bands of a film, in VASP, 2 runs (8 to 9 atoms): 986 to 1,447 s each on 16 vCPUs (AMD EPYC).", "RPBE single point of a bulk crystal, in VASP (2 atoms): 67 s on 16 vCPUs (AMD EPYC).", "PBEsol relaxation of a film, in VASP, which ended unfinished (9 atoms): 1,215 s on 16 vCPUs (Intel Xeon).", "PBEsol relaxation of a molecule, in VASP, 2 runs (2 atoms): 14 to 30 s each on 16 vCPUs (AMD EPYC).", "PBEsol single point of a molecule, in VASP (2 atoms): 14 s on 16 vCPUs (AMD EPYC).", "r²SCAN single point of a film, in VASP (8 atoms): 111 s on 16 vCPUs (AMD EPYC).", "r²SCAN relaxation of a molecule, in VASP, 2 runs (2 atoms): 24 to 63 s each on 16 vCPUs (AMD EPYC).", "r²SCAN single point of a molecule, in VASP (2 atoms): 34 s on 16 vCPUs (AMD EPYC).", "RPBE single point of a film, in VASP (8 atoms): 95 s on 16 vCPUs (AMD EPYC).", "RPBE relaxation of a molecule, in VASP, 2 runs (2 atoms): 17 to 28 s each on 16 vCPUs (AMD EPYC).", "RPBE single point of a molecule, in VASP (2 atoms): 13 s on 16 vCPUs (AMD EPYC)."]}